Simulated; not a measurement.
{"formula": "Mg5In", "space_group": "P-62m", "property": "electric field gradients and quadrupole couplings", "method": {"name": "r²SCAN", "program": "dft", "known_error": "In our tests on 74 crystals, 83 quadrupole couplings of various elements lay typically 10% from the measured ones, and within 25% four times in five, though small ones can be far off."}, "notes": ["The gradients are for atoms at rest. Vzz is the tensor's principal value of largest size. A coupling is the size of eQVzz/h, for the isotope's tabulated quadrupole moment Q (Stone, IAEA, INDC(NDS)-0833, 2021). A site's number counts its element's sites in the structure's order.", "Spin–orbit coupling is left out, which can move the gradients at and beside In. In our tests it moved some heavy elements' by next to nothing, and Bi's in Bi₂Se₃ by over half."], "caution": "Some of these results are doubtful; see the notes after them.", "structure": {"cell": {"a": 5.503, "c": 5.141}, "sites": [["Mg", "2c", "1/3", "2/3", 0], ["Mg", "3g", 0.3316, 0, 0.5], ["In", "1a", 0, 0, 0]], "relaxed_in": "r²SCAN", "starting_structure": "a calculated one from the Open Quantum Materials Database"}, "values": {"sites": {"Mg1": {"Vzz_1e21_V_per_m2": -0.08, "asymmetry": 0.0, "isotope": "25Mg", "quadrupole_coupling_size_MHz": 0.407, "highest_NQR_line_MHz": 0.122}, "Mg2": {"Vzz_1e21_V_per_m2": 0.26, "asymmetry": 0.65, "isotope": "25Mg", "quadrupole_coupling_size_MHz": 1.23, "highest_NQR_line_MHz": 0.346}, "In": {"Vzz_1e21_V_per_m2": -0.74, "asymmetry": 0.0, "Vzz_axis": "along c", "isotope": "115In", "quadrupole_coupling_size_MHz": 13.7, "highest_NQR_line_MHz": 2.29}}}, "ground_state": {"method": "r²SCAN", "program": "dft", "energy_above_hull_meV_per_atom": 17, "magnetic_order": "none"}, "notes_on_the_results": {"notes": ["At In, a coarser mesh of k-points changes the gradient by 6%.", "By Löwdin's projections, In's p orbital along the axis of Vzz holds 1.28 electrons, and the two across it 1.25 each on average. These counts move charge from anions to cations, so they compare only between sites with like neighbours, and to about 0.03 electron. In our tests an imbalance of under 0.2 electron followed the gradient poorly.", "At Mg1 and Mg2, a coarser mesh of k-points may change the gradient by up to a quarter, or by 0.04 × 10²¹ V/m² where it is small."]}, "run_times": {"this_property": ["r²SCAN single point with electric field gradients (6 atoms, 3,600 k-points): 15 s on 16 vCPUs (Intel Xeon).", "r²SCAN single point with electric field gradients (6 atoms, 1,872 k-points): 34 s on 4 vCPUs (Intel Xeon).", "r²SCAN single point (6 atoms, 810 k-points): 36 s on 4 vCPUs (Intel Xeon).", "Together these used 8.7 vCPU-minutes."]}}